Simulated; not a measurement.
{"formula": "NdCuAl3", "space_group": "I4mm", "property": "Bader charges", "method": {"name": "r²SCAN, with Bader's analysis of the density", "program": "our DFT code", "known_error": "In our tests on ten compounds of lanthanides with 4f in the core, our DFT code's charge on the lanthanide was 0.03 to 0.08 e higher than VASP's, and no other element's differed by more."}, "notes": ["Sites are numbered by element in the order of the structure's list, and are given only where an element's atoms differ by 0.05 e or more.", "A Bader charge is not an oxidation state: in a salt it's usually smaller, and in an alloy it also counts how the atoms share the space.", "Our own script averages the atoms' charges, and gives any maximum of the density on a bond between two like atoms of a non-metal or metalloid to those atoms.", "Electrons between the atoms, as in an electride, count as an atom's unless the density has a maximum there.", "The remaining notes are on the crystal's structure and ground state.", "Nd is calculated as trivalent, with its 4f electrons held in the core, so their moment and levels are left out. Its PAW file is pslibrary's, regenerated with an added f projector that was set by agreement with VASP."], "values": {"mean_charges_e": {"Nd": 1.38, "Cu": -2.39, "Al": 0.34}, "charges_of_unlike_sites_e": {"Al1": -0.3, "Al2": 0.65}, "mean_basin_volumes_Å3": {"Nd": 20.8, "Cu": 25.9, "Al": 15.9}}, "structure": {"cell": {"a": 4.222, "c": 10.583}, "sites": [["Nd", "2a", 0, 0, 0], ["Cu", "2a", 0, 0, 0.3672], ["Al", "2a", 0, 0, 0.5921], ["Al", "4b", 0, 0.5, 0.2508]], "relaxed_in": "r²SCAN", "starting_structure": "a calculated one from the Materials Project"}, "ground_state": {"method": "r²SCAN", "program": "our DFT code", "energy_above_hull_meV_per_atom": 0, "magnetic_order_without_4f_moments": "none"}, "run_times": {"this_property": ["Our DFT code, r²SCAN single point with Bader charges (5 atoms, 972 k-points): 18 s on 4 vCPUs (AMD EPYC)."]}}